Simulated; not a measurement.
{"series": "A molecule breaks one of a surface atom's bonds (the etchant: HCl; the proton's relay: none; the atom's end groups: F₃; the atom's bonds to the solid: 1; the earlier steps: 2 × HF; the kind of bond: one to the solid)", "what_changes": "the surface and its site", "about": "These values are gathered from the members' own records, and the series may have further members that aren't given here. A pair of members is compared in the methods that have both. The methods disagree on it if two put it in opposite orders, each by more than any stated margin, and it's otherwise too close to tell if one is within that margin. Signs are counted likewise. A percentage is null where the mean size is within the margin. Agreement between methods doesn't show that they're right.", "quantities": [{"quantity": "the barrier from the lowest earlier minimum on the surface to the saddle, in eV", "methods_and_checks": ["Plane-wave PAW DFT on slabs in the DFT code, with no zero-point terms. A learned potential proposed the structures, r²SCAN+rVV10 converged them, and any other method is a single point on those. Where 17 saddles from the same search were set against experiments, mostly for small molecules on silicon and metals, r²SCAN+rVV10's energy from the gas was off by 0.38 eV on average (70% of their mean size), and too low in 16. Against seven measured activation energies of eliminations from silanes, halodisilanes and germanes in the gas, r²SCAN+rVV10 with zero-point terms was off by 0.18 eV on average (8%), and missed our mark on the changes between like reactions (0.28 eV off, or about 100% of their mean size). On those molecules ωB97M-V (7%) and CCSD(T) (5%) met our marks. The highest step of one atom's removal didn't predict the measured activation energies of eight whole etches of Si and SiO₂, and missed our mark. Three of those, all by halogens or their atoms, had a stage for which no path to a stable product was found, and the other five were off by 0.8 eV on average (about 80%). RPBE has no dispersion term, so can put a state that dispersion binds, as it does a large adsorbed molecule, far too high. The methods' agreement is therefore also counted without it. A value “on a cluster” is a hybrid's on the slab, corrected to the named method on a cluster that is cut from it, and so isn't independent of that hybrid's."], "members": [{"member": "Si(100)-(2×1), with one H on each dimer atom; site 1; (*Si)SiF₃; bond to *Si (a back bond)", "note": "Its own record lists a doubt. Earlier steps left its group in a pit, and the value includes the relief of any strain there. The surface after the step has H86 on the far side of Si48 from the bond that parted.", "r²SCAN+rVV10": 1.76, "CCSD(T) on a cluster": 2.16, "HSE06-D3(BJ)": 1.91, "rev-vdW-DF2": 1.68, "RPBE": 2.09, "ωB97M-V": 2.07}, {"member": "Si(111), with one H on each top Si atom; site 1; (*Si)SiF₃; bond to *Si (a back bond)", "note": "Past the highest saddle the etchant's halogen is on another atom, and the named bond is still whole, so that saddle is another bond's. Earlier steps left its group in a pit, and the value includes the relief of any strain there. The surface after the step has H78 on the far side of Si45 from the bond that parted."}, {"member": "amorphous SiO₂ with 4.1 OH per nm²; site 1; (*O)SiF₃; bond to *O (a back bond)", "note": "Its own record lists a doubt.", "r²SCAN+rVV10": 1.31, "CCSD(T) on a cluster": 1.54, "HSE06-D3(BJ)": 1.34, "rev-vdW-DF2": 1.28, "RPBE": 1.31, "ωB97M-V": 1.42}, {"member": "amorphous SiO₂ with 4.1 OH per nm²; site 3; (*O)SiF₃; bond to *O (a back bond)", "note": "Its own record lists a doubt.", "r²SCAN+rVV10": 1.45, "CCSD(T) on a cluster": 1.62, "HSE06-D3(BJ)": 1.55, "rev-vdW-DF2": 1.5, "RPBE": 1.58, "ωB97M-V": 1.48}, {"member": "α-cristobalite SiO₂(101) with 4.9 single silanols per nm²; site 1; (*O)SiF₃; bond to *O (a back bond)", "r²SCAN+rVV10": 1.34, "CCSD(T) on a cluster": 1.54, "HSE06-D3(BJ)": 1.48, "rev-vdW-DF2": 1.36, "RPBE": 1.69, "ωB97M-V": 1.42}, {"member": "β-Si₃N₄(0001) with 6.0 NH₂ and 6.0 NH per nm²; site 1; (*N)SiF₃; bond to *N (a back bond)", "note": "Its own record lists a doubt. In its adsorbed complex a proton is shared or has passed to a base. It counts from a form of the surface 0.13 eV below the prepared one.", "r²SCAN+rVV10": 1.44, "CCSD(T) on a cluster": 1.42, "HSE06-D3(BJ)": 1.49, "rev-vdW-DF2": 1.33, "RPBE": 1.33, "ωB97M-V": 1.47}], "agreement": {"margin": 0.03, "all methods but CCSD(T) on a cluster and RPBE": {"on_each_member's_sign": {"agree": 5, "disagree": 0}, "on_each_pair's_order": {"agree": 7, "disagree": 0, "too_close_to_tell": 3}}, "all methods": {"on_each_member's_sign": {"agree": 5, "disagree": 0}, "on_each_pair's_order": {"agree": 5, "disagree": 3, "too_close_to_tell": 2}}, "HSE06-D3(BJ) against r²SCAN+rVV10": {"on_each_member's_sign": {"agree": 5, "disagree": 0}, "on_each_pair's_order": {"agree": 7, "disagree": 0, "too_close_to_tell": 3}, "mean_difference": 0.094, "mean_absolute_difference_as_percent_of_the_mean_size": 6.4, "mean_absolute_difference_in_changes_between_members_as_percent_of_their_mean_size": 32.7}, "rev-vdW-DF2 against r²SCAN+rVV10": {"on_each_member's_sign": {"agree": 5, "disagree": 0}, "on_each_pair's_order": {"agree": 7, "disagree": 0, "too_close_to_tell": 3}, "mean_difference": -0.03, "mean_absolute_difference_as_percent_of_the_mean_size": 4.0, "mean_absolute_difference_in_changes_between_members_as_percent_of_their_mean_size": 41.6}, "ωB97M-V against r²SCAN+rVV10": {"on_each_member's_sign": {"agree": 5, "disagree": 0}, "on_each_pair's_order": {"agree": 8, "disagree": 0, "too_close_to_tell": 2}, "mean_difference": 0.112, "mean_absolute_difference_as_percent_of_the_mean_size": 7.7, "mean_absolute_difference_in_changes_between_members_as_percent_of_their_mean_size": 63.4}, "CCSD(T) on a cluster against r²SCAN+rVV10": {"on_each_member's_sign": {"agree": 5, "disagree": 0}, "on_each_pair's_order": {"agree": 6, "disagree": 2, "too_close_to_tell": 2}, "mean_difference": 0.196, "mean_absolute_difference_as_percent_of_the_mean_size": 14.0, "mean_absolute_difference_in_changes_between_members_as_percent_of_their_mean_size": 89.1}, "RPBE against r²SCAN+rVV10": {"on_each_member's_sign": {"agree": 5, "disagree": 0}, "on_each_pair's_order": {"agree": 5, "disagree": 2, "too_close_to_tell": 3}, "mean_difference": 0.14, "mean_absolute_difference_as_percent_of_the_mean_size": 12.6, "mean_absolute_difference_in_changes_between_members_as_percent_of_their_mean_size": 123.8}}}, {"quantity": "the largest rise on the whole way from the reactants to the products, any desorption included, in eV", "methods_and_checks": ["Plane-wave PAW DFT on slabs in the DFT code, with no zero-point terms. A learned potential proposed the structures, r²SCAN+rVV10 converged them, and any other method is a single point on those. Where 17 saddles from the same search were set against experiments, mostly for small molecules on silicon and metals, r²SCAN+rVV10's energy from the gas was off by 0.38 eV on average (70% of their mean size), and too low in 16. Against seven measured activation energies of eliminations from silanes, halodisilanes and germanes in the gas, r²SCAN+rVV10 with zero-point terms was off by 0.18 eV on average (8%), and missed our mark on the changes between like reactions (0.28 eV off, or about 100% of their mean size). On those molecules ωB97M-V (7%) and CCSD(T) (5%) met our marks. The highest step of one atom's removal didn't predict the measured activation energies of eight whole etches of Si and SiO₂, and missed our mark. Three of those, all by halogens or their atoms, had a stage for which no path to a stable product was found, and the other five were off by 0.8 eV on average (about 80%). RPBE has no dispersion term, so can put a state that dispersion binds, as it does a large adsorbed molecule, far too high. The methods' agreement is therefore also counted without it. A value “on a cluster” is a hybrid's on the slab, corrected to the named method on a cluster that is cut from it, and so isn't independent of that hybrid's."], "members": [{"member": "Si(100)-(2×1), with one H on each dimer atom; site 1; (*Si)SiF₃; bond to *Si (a back bond)", "note": "Its own record lists a doubt. Earlier steps left its group in a pit, and the value includes the relief of any strain there. The surface after the step has H86 on the far side of Si48 from the bond that parted.", "r²SCAN+rVV10": 1.76, "CCSD(T) on a cluster": 2.16, "HSE06-D3(BJ)": 1.91, "rev-vdW-DF2": 1.68, "RPBE": 2.09, "ωB97M-V": 2.07}, {"member": "Si(111), with one H on each top Si atom; site 1; (*Si)SiF₃; bond to *Si (a back bond)", "note": "Past the highest saddle the etchant's halogen is on another atom, and the named bond is still whole, so that saddle is another bond's. Earlier steps left its group in a pit, and the value includes the relief of any strain there. The surface after the step has H78 on the far side of Si45 from the bond that parted."}, {"member": "amorphous SiO₂ with 4.1 OH per nm²; site 1; (*O)SiF₃; bond to *O (a back bond)", "note": "Its own record lists a doubt.", "r²SCAN+rVV10": 1.31, "CCSD(T) on a cluster": 1.54, "HSE06-D3(BJ)": 1.34, "rev-vdW-DF2": 1.28, "RPBE": 1.31, "ωB97M-V": 1.42}, {"member": "amorphous SiO₂ with 4.1 OH per nm²; site 3; (*O)SiF₃; bond to *O (a back bond)", "note": "Its own record lists a doubt.", "r²SCAN+rVV10": 1.45, "CCSD(T) on a cluster": 1.62, "HSE06-D3(BJ)": 1.55, "rev-vdW-DF2": 1.5, "RPBE": 1.58, "ωB97M-V": 1.48}, {"member": "α-cristobalite SiO₂(101) with 4.9 single silanols per nm²; site 1; (*O)SiF₃; bond to *O (a back bond)", "r²SCAN+rVV10": 1.34, "CCSD(T) on a cluster": 1.54, "HSE06-D3(BJ)": 1.48, "rev-vdW-DF2": 1.36, "RPBE": 1.69, "ωB97M-V": 1.42}, {"member": "β-Si₃N₄(0001) with 6.0 NH₂ and 6.0 NH per nm²; site 1; (*N)SiF₃; bond to *N (a back bond)", "note": "Its own record lists a doubt. In its adsorbed complex a proton is shared or has passed to a base. It counts from a form of the surface 0.13 eV below the prepared one.", "r²SCAN+rVV10": 1.44, "CCSD(T) on a cluster": 1.42, "HSE06-D3(BJ)": 1.49, "rev-vdW-DF2": 1.33, "RPBE": 1.33, "ωB97M-V": 1.47}], "agreement": {"margin": 0.03, "all methods but CCSD(T) on a cluster and RPBE": {"on_each_member's_sign": {"agree": 5, "disagree": 0}, "on_each_pair's_order": {"agree": 7, "disagree": 0, "too_close_to_tell": 3}}, "all methods": {"on_each_member's_sign": {"agree": 5, "disagree": 0}, "on_each_pair's_order": {"agree": 5, "disagree": 3, "too_close_to_tell": 2}}, "HSE06-D3(BJ) against r²SCAN+rVV10": {"on_each_member's_sign": {"agree": 5, "disagree": 0}, "on_each_pair's_order": {"agree": 7, "disagree": 0, "too_close_to_tell": 3}, "mean_difference": 0.094, "mean_absolute_difference_as_percent_of_the_mean_size": 6.4, "mean_absolute_difference_in_changes_between_members_as_percent_of_their_mean_size": 32.7}, "rev-vdW-DF2 against r²SCAN+rVV10": {"on_each_member's_sign": {"agree": 5, "disagree": 0}, "on_each_pair's_order": {"agree": 7, "disagree": 0, "too_close_to_tell": 3}, "mean_difference": -0.03, "mean_absolute_difference_as_percent_of_the_mean_size": 4.0, "mean_absolute_difference_in_changes_between_members_as_percent_of_their_mean_size": 41.6}, "ωB97M-V against r²SCAN+rVV10": {"on_each_member's_sign": {"agree": 5, "disagree": 0}, "on_each_pair's_order": {"agree": 8, "disagree": 0, "too_close_to_tell": 2}, "mean_difference": 0.112, "mean_absolute_difference_as_percent_of_the_mean_size": 7.7, "mean_absolute_difference_in_changes_between_members_as_percent_of_their_mean_size": 63.4}, "CCSD(T) on a cluster against r²SCAN+rVV10": {"on_each_member's_sign": {"agree": 5, "disagree": 0}, "on_each_pair's_order": {"agree": 6, "disagree": 2, "too_close_to_tell": 2}, "mean_difference": 0.196, "mean_absolute_difference_as_percent_of_the_mean_size": 14.0, "mean_absolute_difference_in_changes_between_members_as_percent_of_their_mean_size": 89.1}, "RPBE against r²SCAN+rVV10": {"on_each_member's_sign": {"agree": 5, "disagree": 0}, "on_each_pair's_order": {"agree": 5, "disagree": 2, "too_close_to_tell": 3}, "mean_difference": 0.14, "mean_absolute_difference_as_percent_of_the_mean_size": 12.6, "mean_absolute_difference_in_changes_between_members_as_percent_of_their_mean_size": 123.8}}}, {"quantity": "the saddle's energy from the gas, in eV", "methods_and_checks": ["Plane-wave PAW DFT on slabs in the DFT code, with no zero-point terms. A learned potential proposed the structures, r²SCAN+rVV10 converged them, and any other method is a single point on those. Where 17 saddles from the same search were set against experiments, mostly for small molecules on silicon and metals, r²SCAN+rVV10's energy from the gas was off by 0.38 eV on average (70% of their mean size), and too low in 16. Against seven measured activation energies of eliminations from silanes, halodisilanes and germanes in the gas, r²SCAN+rVV10 with zero-point terms was off by 0.18 eV on average (8%), and missed our mark on the changes between like reactions (0.28 eV off, or about 100% of their mean size). On those molecules ωB97M-V (7%) and CCSD(T) (5%) met our marks. The highest step of one atom's removal didn't predict the measured activation energies of eight whole etches of Si and SiO₂, and missed our mark. Three of those, all by halogens or their atoms, had a stage for which no path to a stable product was found, and the other five were off by 0.8 eV on average (about 80%). RPBE has no dispersion term, so can put a state that dispersion binds, as it does a large adsorbed molecule, far too high. The methods' agreement is therefore also counted without it. A value “on a cluster” is a hybrid's on the slab, corrected to the named method on a cluster that is cut from it, and so isn't independent of that hybrid's."], "members": [{"member": "Si(100)-(2×1), with one H on each dimer atom; site 1; (*Si)SiF₃; bond to *Si (a back bond)", "note": "Its own record lists a doubt. Earlier steps left its group in a pit, and the value includes the relief of any strain there. The surface after the step has H86 on the far side of Si48 from the bond that parted.", "r²SCAN+rVV10": 1.57, "CCSD(T) on a cluster": 1.97, "HSE06-D3(BJ)": 1.7, "rev-vdW-DF2": 1.5, "RPBE": 2.12, "ωB97M-V": 1.88}, {"member": "Si(111), with one H on each top Si atom; site 1; (*Si)SiF₃; bond to *Si (a back bond)", "note": "Past the highest saddle the etchant's halogen is on another atom, and the named bond is still whole, so that saddle is another bond's. Earlier steps left its group in a pit, and the value includes the relief of any strain there. The surface after the step has H78 on the far side of Si45 from the bond that parted."}, {"member": "amorphous SiO₂ with 4.1 OH per nm²; site 1; (*O)SiF₃; bond to *O (a back bond)", "note": "Its own record lists a doubt.", "r²SCAN+rVV10": 0.9, "CCSD(T) on a cluster": 1.18, "HSE06-D3(BJ)": 0.93, "rev-vdW-DF2": 0.91, "RPBE": 1.27, "ωB97M-V": 1.05}, {"member": "amorphous SiO₂ with 4.1 OH per nm²; site 3; (*O)SiF₃; bond to *O (a back bond)", "note": "Its own record lists a doubt.", "r²SCAN+rVV10": 0.84, "CCSD(T) on a cluster": 1.13, "HSE06-D3(BJ)": 0.96, "rev-vdW-DF2": 0.94, "RPBE": 1.4, "ωB97M-V": 0.99}, {"member": "α-cristobalite SiO₂(101) with 4.9 single silanols per nm²; site 1; (*O)SiF₃; bond to *O (a back bond)", "r²SCAN+rVV10": 0.85, "CCSD(T) on a cluster": 1.11, "HSE06-D3(BJ)": 0.99, "rev-vdW-DF2": 0.9, "RPBE": 1.51, "ωB97M-V": 0.99}, {"member": "β-Si₃N₄(0001) with 6.0 NH₂ and 6.0 NH per nm²; site 1; (*N)SiF₃; bond to *N (a back bond)", "note": "Its own record lists a doubt. In its adsorbed complex a proton is shared or has passed to a base. It counts from a form of the surface 0.13 eV below the prepared one.", "r²SCAN+rVV10": 0.31, "CCSD(T) on a cluster": 0.46, "HSE06-D3(BJ)": 0.35, "rev-vdW-DF2": 0.32, "RPBE": 0.84, "ωB97M-V": 0.45}], "agreement": {"margin": 0.03, "all methods but CCSD(T) on a cluster and RPBE": {"on_each_member's_sign": {"agree": 5, "disagree": 0}, "on_each_pair's_order": {"agree": 7, "disagree": 1, "too_close_to_tell": 2}}, "all methods": {"on_each_member's_sign": {"agree": 5, "disagree": 0}, "on_each_pair's_order": {"agree": 7, "disagree": 3}}, "HSE06-D3(BJ) against r²SCAN+rVV10": {"on_each_member's_sign": {"agree": 5, "disagree": 0}, "on_each_pair's_order": {"agree": 7, "disagree": 1, "too_close_to_tell": 2}, "mean_difference": 0.092, "mean_absolute_difference_as_percent_of_the_mean_size": 10.3, "mean_absolute_difference_in_changes_between_members_as_percent_of_their_mean_size": 12.0}, "rev-vdW-DF2 against r²SCAN+rVV10": {"on_each_member's_sign": {"agree": 5, "disagree": 0}, "on_each_pair's_order": {"agree": 7, "disagree": 0, "too_close_to_tell": 3}, "mean_difference": 0.02, "mean_absolute_difference_as_percent_of_the_mean_size": 5.4, "mean_absolute_difference_in_changes_between_members_as_percent_of_their_mean_size": 14.7}, "ωB97M-V against r²SCAN+rVV10": {"on_each_member's_sign": {"agree": 5, "disagree": 0}, "on_each_pair's_order": {"agree": 9, "disagree": 0, "too_close_to_tell": 1}, "mean_difference": 0.178, "mean_absolute_difference_as_percent_of_the_mean_size": 19.9, "mean_absolute_difference_in_changes_between_members_as_percent_of_their_mean_size": 13.6}, "CCSD(T) on a cluster against r²SCAN+rVV10": {"on_each_member's_sign": {"agree": 5, "disagree": 0}, "on_each_pair's_order": {"agree": 9, "disagree": 0, "too_close_to_tell": 1}, "mean_difference": 0.276, "mean_absolute_difference_as_percent_of_the_mean_size": 30.9, "mean_absolute_difference_in_changes_between_members_as_percent_of_their_mean_size": 20.5}, "RPBE against r²SCAN+rVV10": {"on_each_member's_sign": {"agree": 5, "disagree": 0}, "on_each_pair's_order": {"agree": 7, "disagree": 2, "too_close_to_tell": 1}, "mean_difference": 0.534, "mean_absolute_difference_as_percent_of_the_mean_size": 59.7, "mean_absolute_difference_in_changes_between_members_as_percent_of_their_mean_size": 23.6}}}, {"quantity": "the adsorption energy, in eV", "methods_and_checks": ["Plane-wave PAW DFT on slabs in the DFT code, with no zero-point terms. A learned potential proposed the structures, r²SCAN+rVV10 converged them, and any other method is a single point on those. Where 17 saddles from the same search were set against experiments, mostly for small molecules on silicon and metals, r²SCAN+rVV10's energy from the gas was off by 0.38 eV on average (70% of their mean size), and too low in 16. Against seven measured activation energies of eliminations from silanes, halodisilanes and germanes in the gas, r²SCAN+rVV10 with zero-point terms was off by 0.18 eV on average (8%), and missed our mark on the changes between like reactions (0.28 eV off, or about 100% of their mean size). On those molecules ωB97M-V (7%) and CCSD(T) (5%) met our marks. The highest step of one atom's removal didn't predict the measured activation energies of eight whole etches of Si and SiO₂, and missed our mark. Three of those, all by halogens or their atoms, had a stage for which no path to a stable product was found, and the other five were off by 0.8 eV on average (about 80%). RPBE has no dispersion term, so can put a state that dispersion binds, as it does a large adsorbed molecule, far too high. The methods' agreement is therefore also counted without it. A value “on a cluster” is a hybrid's on the slab, corrected to the named method on a cluster that is cut from it, and so isn't independent of that hybrid's."], "members": [{"member": "Si(100)-(2×1), with one H on each dimer atom; site 1; (*Si)SiF₃; bond to *Si (a back bond)", "note": "Its own record lists a doubt. Earlier steps left its group in a pit, and the value includes the relief of any strain there. The surface after the step has H86 on the far side of Si48 from the bond that parted.", "r²SCAN+rVV10": -0.19, "CCSD(T) on a cluster": -0.19, "HSE06-D3(BJ)": -0.21, "rev-vdW-DF2": -0.17, "RPBE": 0.03, "ωB97M-V": -0.19}, {"member": "Si(111), with one H on each top Si atom; site 1; (*Si)SiF₃; bond to *Si (a back bond)", "note": "Its own record lists a doubt. Earlier steps left its group in a pit, and the value includes the relief of any strain there. The surface after the step has H78 on the far side of Si45 from the bond that parted.", "r²SCAN+rVV10": -0.19, "CCSD(T) on a cluster": -0.2, "HSE06-D3(BJ)": -0.23, "rev-vdW-DF2": -0.19, "RPBE": 0.0, "ωB97M-V": -0.2}, {"member": "amorphous SiO₂ with 4.1 OH per nm²; site 1; (*O)SiF₃; bond to *O (a back bond)", "note": "Its own record lists a doubt.", "CCSD(T) on a cluster": -0.35, "HSE06-D3(BJ)": -0.4, "rev-vdW-DF2": -0.37, "RPBE": -0.04, "ωB97M-V": -0.37}, {"member": "amorphous SiO₂ with 4.1 OH per nm²; site 3; (*O)SiF₃; bond to *O (a back bond)", "note": "Its own record lists a doubt.", "CCSD(T) on a cluster": -0.48, "HSE06-D3(BJ)": -0.59, "rev-vdW-DF2": -0.57, "RPBE": -0.18}, {"member": "α-cristobalite SiO₂(101) with 4.9 single silanols per nm²; site 1; (*O)SiF₃; bond to *O (a back bond)", "CCSD(T) on a cluster": -0.43, "HSE06-D3(BJ)": -0.5, "rev-vdW-DF2": -0.46, "RPBE": -0.18, "ωB97M-V": -0.43}, {"member": "β-Si₃N₄(0001) with 6.0 NH₂ and 6.0 NH per nm²; site 1; (*N)SiF₃; bond to *N (a back bond)", "note": "Its own record lists a doubt. In its adsorbed complex a proton is shared or has passed to a base. It counts from a form of the surface 0.13 eV below the prepared one.", "r²SCAN+rVV10": -1.13, "CCSD(T) on a cluster": -0.96, "HSE06-D3(BJ)": -1.14, "rev-vdW-DF2": -1.01, "ωB97M-V": -1.02}]}, {"quantity": "the reaction energy, in eV", "methods_and_checks": ["Plane-wave PAW DFT on slabs in the DFT code, with no zero-point terms. A learned potential proposed the structures, r²SCAN+rVV10 converged them, and any other method is a single point on those. Where 17 saddles from the same search were set against experiments, mostly for small molecules on silicon and metals, r²SCAN+rVV10's energy from the gas was off by 0.38 eV on average (70% of their mean size), and too low in 16. Against seven measured activation energies of eliminations from silanes, halodisilanes and germanes in the gas, r²SCAN+rVV10 with zero-point terms was off by 0.18 eV on average (8%), and missed our mark on the changes between like reactions (0.28 eV off, or about 100% of their mean size). On those molecules ωB97M-V (7%) and CCSD(T) (5%) met our marks. The highest step of one atom's removal didn't predict the measured activation energies of eight whole etches of Si and SiO₂, and missed our mark. Three of those, all by halogens or their atoms, had a stage for which no path to a stable product was found, and the other five were off by 0.8 eV on average (about 80%). RPBE has no dispersion term, so can put a state that dispersion binds, as it does a large adsorbed molecule, far too high. The methods' agreement is therefore also counted without it. A value “on a cluster” is a hybrid's on the slab, corrected to the named method on a cluster that is cut from it, and so isn't independent of that hybrid's."], "members": [{"member": "Si(100)-(2×1), with one H on each dimer atom; site 1; (*Si)SiF₃; bond to *Si (a back bond)", "note": "Its own record lists a doubt. Earlier steps left its group in a pit, and the value includes the relief of any strain there. It's to the lowest product found. The path's own is -0.01 eV in r²SCAN+rVV10.", "r²SCAN+rVV10": -0.94, "CCSD(T) on a cluster": -0.93, "HSE06-D3(BJ)": -0.8, "rev-vdW-DF2": -0.86, "RPBE": -1.34, "ωB97M-V": -0.92}, {"member": "Si(111), with one H on each top Si atom; site 1; (*Si)SiF₃; bond to *Si (a back bond)", "note": "Its own record lists a doubt. Earlier steps left its group in a pit, and the value includes the relief of any strain there. It's to the lowest product found. The path's own is -0.37 eV in r²SCAN+rVV10.", "r²SCAN+rVV10": -1.17, "CCSD(T) on a cluster": -1.17, "HSE06-D3(BJ)": -1.06, "rev-vdW-DF2": -1.08, "RPBE": -1.52, "ωB97M-V": -1.16}, {"member": "amorphous SiO₂ with 4.1 OH per nm²; site 1; (*O)SiF₃; bond to *O (a back bond)", "note": "Its own record lists a doubt. It's to the lowest product found. The path's own is +0.52 eV in r²SCAN+rVV10.", "r²SCAN+rVV10": 0.35, "CCSD(T) on a cluster": 0.45, "HSE06-D3(BJ)": 0.33, "rev-vdW-DF2": 0.25, "RPBE": -0.01, "ωB97M-V": 0.38}, {"member": "amorphous SiO₂ with 4.1 OH per nm²; site 3; (*O)SiF₃; bond to *O (a back bond)", "note": "Its own record lists a doubt. It's to the lowest product found. The path's own is +0.69 eV in r²SCAN+rVV10.", "r²SCAN+rVV10": 0.43, "CCSD(T) on a cluster": 0.5, "HSE06-D3(BJ)": 0.47, "rev-vdW-DF2": 0.4, "RPBE": 0.2, "ωB97M-V": 0.44}, {"member": "α-cristobalite SiO₂(101) with 4.9 single silanols per nm²; site 1; (*O)SiF₃; bond to *O (a back bond)", "note": "It's to the lowest product found. The path's own is +0.45 eV in r²SCAN+rVV10.", "r²SCAN+rVV10": 0.36, "HSE06-D3(BJ)": 0.37, "rev-vdW-DF2": 0.29, "RPBE": -0.06, "ωB97M-V": 0.42}, {"member": "β-Si₃N₄(0001) with 6.0 NH₂ and 6.0 NH per nm²; site 1; (*N)SiF₃; bond to *N (a back bond)", "note": "Its own record lists a doubt. In its adsorbed complex a proton is shared or has passed to a base. It counts from a form of the surface 0.13 eV below the prepared one. ", "r²SCAN+rVV10": -0.02, "CCSD(T) on a cluster": -0.03, "HSE06-D3(BJ)": 0.03, "rev-vdW-DF2": -0.08, "RPBE": -0.58, "ωB97M-V": 0.04}]}]}